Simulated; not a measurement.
{"formula": "Mn2Pt9Sn", "space_group": "P4/mmm", "property": "plasma frequency and Fermi velocity", "method": {"name": "r²SCAN", "program": "The DFT code and BoltzTraP2 26.3.1", "known_error": "In our tests on 28 metals, its plasma frequencies missed the measured ones by 13% in the median and were mostly too high, most of all in the magnets Fe and FeSn, at 1.7 and 2.6 times the measured."}, "notes": ["BoltzTraP2 interpolated the bands from 1800 irreducible k-points. The sums over the Fermi surface are at 300 K, without spin–orbit coupling. The plasma frequency is Drude's, unscreened. All electrons are taken to have one mean free path λ, which isn't calculated. Correlations that make electrons heavier are left out.", "These are the figures of the magnetic order that is given, and can change much with that order.", "The remaining notes are on the crystal's structure and ground state.", "r²SCAN can give a metal moments that are too large, or that the real one lacks, and can choose the wrong order."], "values": {"plasma_frequency_eV": 4.18, "rms_fermi_velocity_1e5_m_per_s": 3.84, "resistivity_times_mean_free_path_1e-16_ohm_m2": 12.0, "lowest_plasma_frequency_eV": 3.7, "highest_plasma_frequency_eV": 4.4, "resistivity_times_mean_free_path_along_best_axis_1e-16_ohm_m2": 11.0, "resistivity_times_mean_free_path_along_worst_axis_1e-16_ohm_m2": 14.8, "spin_polarisation_of_current_percent": 22}, "structure": {"cell": {"a": 3.951, "c": 11.849}, "sites": [["Mn", "2g", 0, 0, 0.3376], ["Pt", "1c", 0.5, 0.5, 0], ["Pt", "2e", 0, 0.5, 0.5], ["Pt", "2h", 0.5, 0.5, 0.3363], ["Pt", "4i", 0, 0.5, 0.1739], ["Sn", "1a", 0, 0, 0]], "relaxed_in": "r²SCAN", "starting_structure": "a calculated one from the Alexandria database"}, "ground_state": {"method": "r²SCAN", "program": "dft", "energy_above_hull_meV_per_atom": 10, "magnetic_order": "ferromagnetic"}, "notes_on_the_results": {"notes": ["The plasma frequency is 4.40 eV in the ab plane and 3.70 along c, with a root mean square of 4.18.", "The resistivity times λ is 11.0 × 10⁻¹⁶ Ω m² in the ab plane and 14.8 along c, with a harmonic mean of 12.0.", "The mean plasma frequency is 3.26 eV for the majority spin and 2.61 eV for the minority spin, which add in squares. In these sums the two spins have 0.41 and 0.29 states per eV and atom, with root-mean-square velocities of 3.90 and 3.74 × 10⁵ m/s. With one relaxation time, the current's spin polarisation is 22%, in favour of the majority spin."]}, "run_times": {"this_property": ["r²SCAN single point with band energies, 14 runs (12 atoms, 648 k-points, spin-polarised): from 21 s (bands at 56 k-points) to 56 s (bands at 320 k-points) on 16 vCPUs (AMD EPYC), summing to 9.4 min.", "BoltzTraP2, band interpolation and Boltzmann transport, 5 runs (12 atoms): from 8 s (18 bands, 56 irreducible k-points) to 35 s (18 bands, 1,800 irreducible k-points) on 4 vCPUs (AMD EPYC), summing to 70 s.", "Together these used 2.6 vCPU-hours."]}}